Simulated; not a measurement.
{"title": "the first reaction of F₂ near the Si–Ge dimer bond of (*Ge)(*GeH)(*Si)SiH, on Si₀.₅Ge₀.₅(100)-(2×1), with one H on each dimer atom, at site 2", "sort": "an etchant's first reaction at a bond", "process": "chemical etching, by neutral molecules or atoms in a vacuum, with no ions, light or solvent", "equation": "the surface + F₂(g) → F (on a further Si51) + F (on the site's own Si49 and its neighbour Ge52), with the surface's Si49–Ge52 (the named bond) parted", "notation": "A star marks an atom that is bound to the rest of the solid, a dot a dangling bond, and (g) one molecule or atom in the gas.", "surface": "Si₀.₅Ge₀.₅(100)-(2×1), with one H on each dimer atom.", "molecules": ["F₂, fluorine"], "method": {"slab": "The slab was cut from the bulk crystal, with 7 atomic layers and an H-capped back. The lowest 2 layers and their H are held. For this record DFT relaxed all but the 32 held atoms of the slab's 80 (Ge₂₈Si₂₈H₂₄), in a periodic cell of 11.07 by 11.07 Å at 90° (1.22 nm²) that is 25 Å high.", "dft": "Plane-wave PAW DFT, with a cutoff of 570 eV (around which the plane waves fade out), a 2×2 mesh of k-points shifted from Γ by 0.5 and 0.5 of a step, Gaussian smearing of 0.01 eV and a dipole correction. Each gas is one molecule in a box, at the same cutoff. Structures were converged on r²SCAN+rVV10's own forces, to 0.03 eV/Å unless a doubt says otherwise, by our optimiser, in which a learned potential only chooses the next point. Each energy is then a single point with a search for lower electronic states, magnetic ones included. The values in HSE06-D3(BJ), rev-vdW-DF2 and RPBE are such single points on r²SCAN+rVV10's structures, and not those methods' own minima or saddles. RPBE has no dispersion term, so can put a state that dispersion binds, as it does a large adsorbed molecule, far too high.", "search": "Paths were searched with the potential PET-MAD (PET-MAD-S 1.6, learned from r²SCAN without spin), with D3(BJ) added. From 3 choices of reacting atoms it relaxed 80 poses with the bonds half made, tried to climb from 16 of them to saddles, and drove the bonds from 10 other starts, and found 10 paths, repeats included. The choices were of these sorts: end on; side on. One of the lowest paths was then tried in DFT. A lower path, or another reaction altogether, may exist. Any barrier between the gas and the path's start wasn't searched for in DFT. Beside those counts, a second search from 40 new starts, with another learned potential, offered DFT no further path. Paths that begin after some other reaction were refused.", "zero_point_terms": "They are harmonic, from the vibrations of 11 atoms at and around the reacting bonds, with all the others held.", "warnings": "The optimiser's points go through the program's interface for dynamics, which can warn of a trajectory's energy whenever the search jumps to an unrelated structure. A real change of electronic state at a given structure shows against its single point, and is then listed as a doubt."}, "known_errors": ["Where 17 saddles from the same search were set against experiments, mostly for small molecules on silicon and metals, r²SCAN+rVV10's energy from the gas was off by 0.38 eV on average (70% of their mean size), and too low in 16. Against seven measured activation energies of eliminations from silanes, halodisilanes and germanes in the gas, r²SCAN+rVV10 with zero-point terms was off by 0.18 eV on average (8%), and missed our mark on the changes between like reactions (0.28 eV off, or about 100% of their mean size). On those molecules ωB97M-V (7%) and CCSD(T) (5%) met our marks. The highest step of one atom's removal didn't predict the measured activation energies of eight whole etches of Si and SiO₂, and missed our mark. Three of those, all by halogens or their atoms, had a stage for which no path to a stable product was found, and the other five were off by 0.8 eV on average (about 80%).", "In a random 44 steps with a whole barrier, a harder search from another seed moved that by a mean 0.04 eV (3%), and lowered no highest saddle by over 0.05 eV, but in two it found only a barrier 0.3 or 0.5 eV (5 or 48%) higher. Of eight with a partial or stray path, it lowered one by 1.05 eV (75% of those barriers' mean). Of 11 with no barrier, it gave a saddle in one. ", "Energies are electronic ones, extrapolated to no smearing, with no zero-point, thermal or entropy terms and no spin–orbit coupling. They hold for this slab and coverage, and the slab's size wasn't varied for this case.", "Only this bond was searched, so the etchant may react more easily at another. "], "doubts": ["The alloy is one random arrangement, with each layer half Ge and every dimer Si–Ge, whereas Ge gathers at a real face."], "reacting_bonds": {"mechanism_searched": "A search for the cleavage of just this bond found no path from the whole etchant and surface. So this one asked only for one F–F bond's parting beside it, and the equation tells what followed.", "how_the_search_began": "side on", "bonds_to_break": ["F81–F82"], "pairs_that_the_search_drew_together": ["Si49–F81", "Ge52–F82"], "bonds_free_to_break_or_stay": ["Si49–Ge52"]}, "outcome": "No barrier was found along this path. DFT followed it downhill to the reacted state. It starts 0.18 eV below the reactants apart, with the gas's nearest atom 2.4 Å from one of the surface's.", "values": [{"quantity": "barrier from the path's start to its end", "definition": "No saddle was found, in r²SCAN+rVV10. The other methods didn't test that.", "eV": {"r²SCAN+rVV10": 0.0}}, {"quantity": "reaction energy", "definition": "The energy of the path's end less that of the reactants apart. It's negative where the step releases energy. The product is the minimum in which this path ends, and may not be the lowest.", "eV": {"r²SCAN+rVV10": -6.0, "HSE06-D3(BJ)": -5.74, "rev-vdW-DF2": -5.83, "RPBE": -5.21}, "agreement": "The slab's 3 methods with dispersion agree on the sign, and span 0.26 eV, or 4% of r²SCAN+rVV10's value. RPBE, without dispersion, has the same sign as r²SCAN+rVV10.", "zero_point_term_to_add_eV": {"r²SCAN+rVV10": 0.06}}], "states": {"about": "All of these are r²SCAN+rVV10's, unless a key names another method. An atom's number is its place in the cell, and a bonded neighbour is any atom within about 1.3 times the sum of the covalent radii, which at a saddle can be a mere contact. Energies count from the surface before the step, with any arriving gas far away. Stiff vibrations are the harmonic ones above 1300 cm⁻¹, of the atoms around the reacting bonds alone. Bader's charges are left out where their basins were doubtful, and on a slab with covalent bonds between like atoms, where their signs can mislead. Löwdin's are on another scale, and are too positive by the electrons that their orbitals miss, as their mean shows. A slab's gap and edges are those of the whole thin slab at its k-points, surface states and underside included, so they aren't the material's own. Those points omit Γ, so they can overstate even the slab's gap, and serve only to compare states. Where a molecule has no bound empty level, its LUMO is a state of its box. The dipole is the whole cell's, and is positive where its positive end is on top.", "in_order": [{"state": "the surface before the step", "is": "a minimum", "lengths_Å": {"Si49–Ge52": 2.45}, "stiff_vibrations_per_cm": [2055, 2159], "bonded_neighbours_Å": {"Si49": "H73 1.49, Si42 2.36, Ge41 2.40, Ge52 2.45", "Ge52": "H76 1.54, Ge44 2.44, Ge45 2.45, Si49 2.45"}, "loewdin_charges_e": {"Si49": 0.2, "Ge52": 0.08, "mean of all atoms": 0.03}, "gap_eV": {"r²SCAN+rVV10": 1.68, "HSE06-D3(BJ)": 2.07}, "band_edges_from_the_vacuum_eV": {"r²SCAN+rVV10": {"highest_filled": -5.06, "lowest_empty": -3.38}, "HSE06-D3(BJ)": {"highest_filled": -5.27, "lowest_empty": -3.2}}, "dipole_e_Å": 0.01}, {"state": "the arriving gas", "is": "a molecule of F₂", "lengths_Å": {"F81–F82": 1.4}, "bonded_neighbours_Å": {"F81": "F82 1.40", "F82": "F81 1.40"}, "loewdin_charges_e": {"F81": 0.02, "F82": 0.02, "mean of all atoms": 0.02}, "homo_lumo_gap_eV": {"r²SCAN+rVV10": 4.73, "HSE06-D3(BJ)": 7.19}}, {"state": "the path's start", "is": "no minimum, but the point from which DFT's free relaxation began, as the potential's search placed it", "energy_eV": -0.18, "lengths_Å": {"F81–F82": 1.48, "Si49–F81": 3.28, "Ge52–F82": 4.22, "Si49–Ge52": 2.45}}, {"state": "the path's end", "is": "a minimum", "energy_eV": -6.0, "lengths_Å": {"F81–F82": 2.89, "Si49–F81": 1.7, "Ge52–F82": 3.12, "Si49–Ge52": 3.59}, "stiff_vibrations_per_cm": [2074, 2191], "bonded_neighbours_Å": {"Si49": "H73 1.49, F81 1.70, Si42 2.35, Ge41 2.39", "Ge52": "H76 1.54, F81 2.12, Ge45 2.42, Ge44 2.43", "F81": "Si49 1.70, Ge52 2.12", "F82": "Si51 1.69"}, "loewdin_charges_e": {"Si49": 0.73, "Ge52": 0.5, "F81": -0.43, "F82": -0.54, "mean of all atoms": 0.03}, "gap_eV": {"r²SCAN+rVV10": 1.11, "HSE06-D3(BJ)": 1.55}, "dipole_e_Å": -0.13, "other_bonds_since_the_reactants": "Si51–F82 and Ge52–F81 formed"}]}, "structures": {"about": "Positions in Å of the reacting groups and the atoms that hold them, with the vacuum along +z. The minima and saddles are r²SCAN+rVV10's. The slab is periodic in its plane, so two bonded atoms may be printed a cell apart.", "the path's start": "Ge41 4.24 4.07 13.96; Si42 6.99 6.84 13.86; Ge44 6.83 1.44 13.95; Ge45 9.63 4.23 13.86; Si49 6.07 5.07 15.14; Si51 5.00 0.46 15.13; Ge52 7.79 3.32 15.18; H73 5.72 5.50 16.53; H76 8.22 2.97 16.61; F81 5.78 3.61 18.07; F82 5.84 2.31 18.78", "the path's end": "Ge41 4.15 4.04 13.96; Si42 6.96 6.91 13.81; Ge44 6.78 1.27 13.95; Ge45 9.72 4.29 13.81; Si49 5.73 5.40 15.13; Si51 5.08 0.69 15.56; Ge52 8.26 2.84 15.07; H73 5.21 6.00 16.38; H76 8.68 2.59 16.53; F81 6.92 4.35 15.74; F82 5.71 1.86 16.59"}, "run_times": ["search for the step's paths with the learned potential PET-MAD and D3(BJ), 2 runs (82 atoms): 361 to 3,373 s each on 16 vCPUs (AMD EPYC).", "starts for a second search with the learned potential PET-MAD and D3(BJ), 2 runs (82 atoms): 166 to 245 s each on 8 vCPUs (AMD EPYC, Intel Xeon).", "searches for saddles and their ends with a learned potential, and not DFT, 2 runs (82 atoms): 93 to 142 s each on one shared H100.", "search for the lowest product with the learned potential PET-MAD and D3(BJ) (82 atoms): 208 s on 16 vCPUs (AMD EPYC).", "r²SCAN+rVV10 relaxation, with the learned potential PET-MAD choosing the steps, 6 runs (80 to 82 atoms): 38 to 73 s each on 16 vCPUs (AMD EPYC, Intel Xeon).", "r²SCAN+rVV10 single point, with a search for lower electronic states, 8 runs (80 to 82 atoms): 74 to 368 s each on 16 vCPUs (AMD EPYC, Intel Xeon).", "r²SCAN+rVV10 relaxation of a molecule in the DFT code, with the learned potential PET-MAD choosing the steps (2 atoms): 16 s on 8 vCPUs (AMD EPYC).", "r²SCAN+rVV10 single point of a molecule in the DFT code, with a search for lower electronic states (2 atoms): 18 s on 8 vCPUs (AMD EPYC).", "rev-vdW-DF2 single point of a molecule in the DFT code, with a search for lower electronic states (2 atoms): 8 s on 8 vCPUs (AMD EPYC).", "RPBE single point of a molecule in the DFT code, with a search for lower electronic states (2 atoms): 5 s on 8 vCPUs (AMD EPYC).", "HSE06-D3(BJ) single point of a molecule in the DFT code, with a search for lower electronic states (2 atoms): 14 s on 8 vCPUs (AMD EPYC).", "ωB97M-V single point of a molecule in the DFT code, with a search for lower electronic states (2 atoms): 33 s on 8 vCPUs (AMD EPYC).", "rev-vdW-DF2 single point, with a search for lower electronic states, 5 runs (80 to 82 atoms): 45 to 106 s each on 16 vCPUs (AMD EPYC, Intel Xeon).", "RPBE single point, with a search for lower electronic states, 5 runs (80 to 82 atoms): 35 to 102 s each on 16 vCPUs (AMD EPYC).", "HSE06-D3(BJ) single point, with a search for lower electronic states, 4 runs (80 to 82 atoms): 18 to 27 s each on one H200.", "ωB97M-V single point, with a search for lower electronic states, 2 runs (80 to 82 atoms): 43 to 51 s each on one H200.", "r²SCAN+rVV10 force constants by finite differences in the DFT code, 4 runs (80 to 82 atoms): 658 to 1,308 s each on 16 vCPUs (AMD EPYC 9755, Intel Xeon 6975P-C).", "r²SCAN+rVV10 force constants by finite differences in the DFT code (2 atoms): 20 s on 8 vCPUs (AMD EPYC).", "r²SCAN+rVV10 search for saddles and their ends in the DFT code, with the learned potential PET-MAD choosing the steps (82 atoms): 398 s on 16 vCPUs (AMD EPYC).", "search for open lines to the bond with the learned potential PET-MAD and D3(BJ) (82 atoms): 529 s on 16 vCPUs (Intel Xeon).", "r²SCAN+rVV10 search for a direct attack in the DFT code, with the learned potential PET-MAD choosing the steps (82 atoms): 636 s on 16 vCPUs (Intel Xeon).", "search for an intact product with the learned potential PET-MAD and D3(BJ) (82 atoms): 310 s on 16 vCPUs (AMD EPYC).", "HSE06-D3(BJ) single point, with a search for lower electronic states (82 atoms): 598 s on 16 vCPUs (AMD EPYC).", "ωB97M-V single point, with a search for lower electronic states (82 atoms): 4,063 s on 16 vCPUs (Intel Xeon)."]}